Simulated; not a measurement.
{"property": "charge levels of a point defect", "host": "quartz-type GeO₂", "formula": "GeO2", "space_group": "P3_121", "defect": "Hf on a site of Ge", "symbol": "Hf_Ge", "method": "The defects' values and the gaps are calculated by DFT, and not measured. The main ones are the hybrid HSE06's, with PBE0's and r²SCAN's beside them where those were obtained. The program is the DFT code, a plane-wave PAW code, at 420 eV, with one mean-value k-point in each supercell. In every functional the cell is held at r²SCAN's lattice, and the host's sites and the distances between them are r²SCAN's. At each charge r²SCAN relaxed many starts in the small cell (sites, bonds made or broken, spins and random moves), and the best of those in the main cell. HSE06 then relaxed the best few at the charges that might be stable, with further starts where a carrier might settle on one atom. PBE0, whose gap is wider, relaxed HSE06's lowest states again. Charged cells have Kumagai and Oba's correction (Phys. Rev. B 89, 195205), by our own code, with the static permittivity. Band edges are the perfect crystal's in the same functional, a hybrid's from a coarse mesh plus r²SCAN's change to a fine one, and they aren't shifted to the measured gap. As a check of the size, r²SCAN's lowest structures were relaxed again in the large cell. There is no spin–orbit coupling, dispersion term or vibrational energy. Each run's spin is collinear and fixed. Open shells with no net spin were tried only on dangling bonds in a covalent crystal, or where some moments had turned over by themselves. Holes on separate anions were mostly tried only with parallel spins, so their net spin is undecided.", "known_error": "Against 60 measured levels of pairs, most of them in Si and none a deep one in an oxide, this method's HSE06 missed by 0.09 eV on average and by at most 0.42, so close levels or spins may be in the wrong order, and 14 of the 60 came out metastable or at or beyond a band's edge. Against 18 measured binding energies HSE06 missed by 0.21 eV on average and by at most 0.74, nearly always binding too strongly. Other functionals' values weren't checked against measurements. Levels in wide-gap oxides and nitrides are probably less sure, since they move with the share of exact exchange. The large cell moved about 95% of r²SCAN's levels and bindings by 0.09 eV or less, though it tends to move a layered host's further. Searching 61 defects again, with three times the random moves, found a lower state in HSE06 for 5 of them, by 0.2 to 0.5 eV, and at 7 of 183 stable charges.", "definitions": "Each charge has the lowest sites, shape and spin that were found for it, so a level may join states on unlike sites. Levels are thermodynamic. Stable charges, structures and unlabelled values are HSE06's. A level at or just beyond an edge is of a localised state, and may lie inside the real gap, above all where HSE06's is too narrow. Another functional's values are for the same charges, from its own valence band, and may lie outside its own gap. They're left out where no such state was obtained in it, or its lowest isn't counted. A state isn't counted if a carrier has over 30% of its weight spread on the far half of the atoms, so shallow, hydrogen-like levels are missing, and such a donor or acceptor shows as charged across the gap. Nor is one in which the host breaks down at an extreme charge, by joining its anions with more holes than the parts bring or by further atoms leaving their sites, though most that have a milder charge's shape do count, as do most pairs with v_O at +2. Such states weren't searched in full. A state's energy is its cell's less the perfect cell's, with its electrons exchanged at the valence band's top and no reservoir for its atoms. Its nearest atoms are in Å from its middle. An atom's moment is the spin in its share of the cell, which can be a neighbour's dangling bond's. A small v is a vacancy.", "band_gap_eV": {"HSE06": 5.47, "PBE0": 6.21, "r2SCAN": 4.22}, "stable_charges_in_HSE06": [1, 0], "charge_transition_levels": [{"transition": "(+1/0)", "above_valence_band_eV": {"HSE06": 0.19, "PBE0": 0.59}, "below_conduction_band_in_HSE06_eV": 5.27}], "states": [{"method": "HSE06", "charge": 1, "stable_for_fermi_levels_eV": [0.0, 0.19], "net_spin_μB": 1, "structure": "One Hf lies on a 4-fold site of Ge, with 4 O at 1.90 to 2.11 Å. Its largest moments, in μB, are 0.87 on O.", "energy_eV": {"HSE06": -11430.509}, "of_which_Kumagai_Oba_correction_eV": 0.421, "nearest_atoms": ["Hf 0.00 0.00 0.00", "O -0.74 1.63 0.64", "O 1.72 0.17 -0.80", "O -0.22 -1.35 1.33", "O -1.13 -0.87 -1.55"]}, {"method": "HSE06", "charge": 0, "stable_for_fermi_levels_eV": [0.19, 5.47], "net_spin_μB": 0, "structure": "One Hf lies on a 4-fold site of Ge, with 4 O at 1.93 Å.", "energy_eV": {"HSE06": -11430.314}, "of_which_Kumagai_Oba_correction_eV": 0, "nearest_atoms": ["Hf 0.00 0.00 0.00", "O -0.72 1.67 0.65", "O 1.81 0.21 -0.65", "O -1.00 -0.75 -1.47", "O -0.16 -1.23 1.48"]}], "search": {"charges_tried": [-2, -1, 0, 1], "r2SCAN_relaxations_in_the_small_cell": 134, "r2SCAN_relaxations_in_the_main_cell": 9, "HSE06_relaxations": 6}, "host_crystal": {"lattice": "relaxed in r²SCAN", "primitive_cell_Å": ["4.9865 0.0000 0.0000", "-2.4932 4.3184 0.0000", "0.0000 0.0000 5.6772"], "atoms_Å": ["Ge 2.2495 0.0000 1.8924", "Ge -1.1247 1.9481 3.7848", "Ge 1.3685 2.3703 0.0000", "O -1.2737 3.0090 2.4028", "O 0.5242 1.7109 4.2952", "O 0.7495 3.9169 0.5104", "O 3.2427 0.4015 3.2744", "O 1.2196 1.3094 1.3820", "O 3.0174 2.6075 5.1668"], "static_permittivity_in_r2SCAN_xx_yy_zz": [5.9, 5.9, 6.0], "supercells": {"small": {"atoms": 72, "nearest_image_Å": 10.3}, "main": {"atoms": 126, "nearest_image_Å": 12.4, "matrix": [[0, 1, -2], [2, -1, 0], [-3, -2, 0]], "k_point": [0.23, 0.353, -0.208]}, "large": {"atoms": 270, "nearest_image_Å": 16}}}, "notes_on_the_results": {"notes_with_values_in_HSE06_unless_they_name_another_method": ["In HSE06 the host traps a hole by itself, 0.03 eV from the band's edge, so a further one that a defect holds no more than 0.05 eV deeper isn't counted."]}, "run_times": ["search of many r²SCAN relaxations, four at a time, in the small cell, 4 runs (72 atoms): 293 to 987 s each on 16 vCPUs (AMD EPYC).", "r²SCAN relaxation, in the main cell, 10 runs: 32 to 290 s each on 8 vCPUs (AMD EPYC).", "HSE06 band edges, in the primitive cell (9 atoms): 16 s on 32 vCPUs (AMD EPYC).", "r²SCAN band edges, in the primitive cell, 2 runs (9 atoms): 5 to 15 s each on 32 vCPUs (AMD EPYC).", "HSE06 relaxation, in the main cell, 7 runs: 5 to 18 s each on one H100.", "r²SCAN relaxation, in the large cell, 2 runs: 4 to 6 s each on one H100.", "PBE0 relaxation, in the main cell, 3 runs: 5 to 9 s each on one H100.", "PBE0 band edges, in the primitive cell (9 atoms): 15 s on 32 vCPUs (AMD EPYC)."]}